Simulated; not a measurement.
{"material": "Ti₂AlN on Si(110)", "family": "metallic compounds on silicon and germanium", "design": {"semiconductor": "Si", "face": "(110)", "contact": "Ti2AlN"}, "name": "Ti₂AlN on Si(110)", "semiconductor": "Si", "semiconductor_face": "(110)", "contact": "Ti2AlN", "contact_structure": "MAX phase", "contact_space_group": "P6_3/mmc", "spin": "none, so any magnetic order is left out", "terminating_element": null, "segregated_element": null, "method": "Periodic cells of alternating semiconductor and contact, each with two interfaces and its own orientation of the contact, which takes the strain. The learned potential PET-MAD chose each cell's endings and arrangement. Our DFT code then relaxed all but the semiconductor's middle in r²SCAN (PAW, 480 eV). A barrier joins r²SCAN's Fermi level to the bulk's HSE06 band edges through the electrostatic potential in that middle, with spin–orbit coupling in the valence edge. It and the interface energy are means of the cell's two interfaces. The interface energy is against the bulk semiconductor and the strained contact, whose strain energy is the learned potential's, at the chemical potentials given, which are in the middle of any range that is left free, and against the pure element for any added atoms. That with no reservoir has each cell at the potentials that favour it least, of those that the two crystals allow. A relaxation has settled once its forces are under 0.12 eV/Å and the next step promises under 0.03 eV, or once they are under 0.35 eV/Å and two steps have gained under 0.03 eV.", "check_against_measurements": {"summary": "This method failed its comparison with measurements on such contacts. Against published barriers of 12 compound contacts on Si and Ge, half of them sputtered nitrides and most with one reading, it was 0.30 eV off (root mean square). The difference between two contacts was 0.36 eV off, which is worse than the 0.26 eV of predicting none, and had the right sign in only 7 of 18 pairs that differ by 0.2 eV or more. Three of the nitrides, including the worst miss, had an amorphous layer at the interface, which the calculation lacks, but it fails without them too. SiGe and interface energies are unchecked. So these values are this method's, and aren't known to be a real contact's.", "properties": {}}, "notes": ["every interface is clean and at 0 K; the search lets the outer 3 to 4 Å of each crystal mix, which for a reactive metal can take up most or all of the contact, as that may be only 11 Å thick", "the search is short and can miss the lowest arrangement, and the barriers have no image lowering or band bending", "the k-mesh is shifted to leave out the zone's centre, so states at a band's very edge aren't sampled; a negative barrier means that the Fermi level lies in the band, and its size is rough", "VASP supplied the band edges' small steps from the k-mesh to the true extrema, and the spin–orbit shift"], "caution": "Some of these results are doubtful; see the notes after them.", "electron_barrier_eV": 0.28, "hole_barrier_eV": 0.84, "hse06_band_gap_eV": 1.12, "interface_energy_J_per_m2": -0.55, "interface_energy_with_no_reservoir_J_per_m2": 1.69, "values_are": "means over the cells", "cells_without_a_result": 0, "barrier_standard_error_eV": 0.08, "barrier_standard_error_is": "from the 0.14 eV by which such a contact's cells usually scatter", "chemical_potentials_against_the_elements_eV": {"Si": 0.0, "Ti": -0.86, "Al": -1.73, "N": -1.73}, "cells": [{"contact_face": "(0001)", "contact_strains_percent": [2.8, -3.6], "area_angstrom2": 83.7, "formula": "Al22N34Si104Ti69", "electron_barrier_eV": 0.26, "hole_barrier_eV": 0.86, "interface_energy_J_per_m2": -0.53, "k_mesh": [4, 4, 1], "largest_force_eV_per_angstrom": 0.119, "relaxation_settled": true, "thickest_mixed_layer_angstrom": 0.3, "contact_atoms": 125, "contact_atoms_over_3.6_angstrom_from_the_semiconductors": 89, "structure_from_the_learned_potential": {"lattice_angstrom": [[7.693, 0.0, 0.0], [0.0, 10.879, 0.0], [2.416, -0.153, 43.537]], "species": ["Ti", "Ti", "Ti", "Ti", "Ti", "Ti", "Ti", "Ti", "Ti", "Ti", "Ti", "N", "N", "N", "N", "N", "N", "N", "N", "N", "N", "N", "Ti", "Ti", "Ti", "Ti", "Ti", "Ti", "Ti", "Ti", "Ti", "Ti", "Ti", "Si", "Si", "Si", "Si", "Si", "Si", "Si", "Ti", "Si", "Ti", "Si", "Si", "Si", "Si", "Si", "Si", "Si", "Si", "Si", "Si", "Si", "Si", "Si", "Si", "Si", "Si", "Si", "Si", "Si", "Si", "Si", "Si", "Si", "Si", "Si", "Si", "Si", "Si", "Si", "Si", "Si", "Si", "Si", "Si", "Si", "Si", "Si", "Si", "Si", "Si", "Si", "Si", "Si", "Si", "Si", "Si", "Si", "Si", "Si", "Si", "Si", "Si", "Si", "Si", "Si", "Si", "Si", "Si", "Si", "Si", "Si", "Si", "Si", "Si", "Si", "Si", "Si", "Si", "Si", "Si", "Si", "Si", "Si", "Si", "Si", "Si", "Si", "Si", "Si", "Si", "Si", "Si", "Si", "Si", "Si", "Si", "Si", "Si", "Si", "Ti", "Si", "Si", "Si", "Si", "Si", "Si", "Si", "N", "Ti", "Ti", "Ti", "Ti", "Ti", "Ti", "Ti", "Ti", "Ti", "Ti", "Ti", "N", "N", "N", "N", "N", "N", "N", "N", "N", "N", "N", "Ti", "Ti", "Ti", "Ti", "Ti", "Ti", "Ti", "Ti", "Ti", "Ti", "Ti", "Al", "Al", "Al", "Al", "Al", "Al", "Al", "Al", "Al", "Al", "Al", "Ti", "Ti", "Ti", "Ti", "Ti", "Ti", "Ti", "Ti", "Ti", "Ti", "Ti", "N", "N", "N", "N", "N", "N", "N", "N", "N", "N", "N", "Ti", "Ti", "Ti", "Ti", "Ti", "Ti", "Ti", "Ti", "Ti", "Ti", "Ti", "Al", "Al", "Al", "Al", "Al", "Al", "Al", "Al", "Al", "Al", "Al"], "cartesian_positions_angstrom": [[1.944, 0.116, -16.189], [7.539, 2.094, -16.152], [4.076, 9.011, -16.136], [6.838, 9.995, -16.131], [1.254, 8.01, -16.122], [4.76, 1.112, -16.127], [2.659, 3.113, -16.123], [5.443, 4.096, -16.104], [0.577, 5.076, -16.095], [3.358, 6.044, -16.087], [6.168, 7.038, -16.086], [2.422, 9.362, -15.022], [0.293, 0.442, -15.022], [3.097, 1.448, -15.012], [5.894, 2.417, -15.004], [1.023, 3.424, -14.958], [4.526, 7.371, -14.949], [5.22, 10.345, -14.946], [7.295, 8.328, -14.929], [3.82, 4.403, -14.923], [6.62, 5.4, -14.916], [1.734, 6.362, -14.903], [1.468, 1.725, -13.887], [7.056, 3.708, -13.87], [3.533, 10.679, -13.873], [0.776, 9.687, -13.87], [2.864, 7.732, -13.81], [4.259, 2.722, -13.746], [6.384, 0.791, -13.731], [4.979, 5.768, -13.703], [0.117, 6.667, -13.698], [5.63, 8.726, -13.687], [2.213, 4.693, -13.654], [7.047, 9.824, -11.719], [5.999, 2.69, -11.712], [3.846, 9.381, -11.706], [1.42, 8.135, -11.699], [6.425, 7.364, -11.687], [0.286, 4.464, -11.68], [2.167, 2.784, -11.679], [1.759, 0.042, -11.63], [4.115, 4.256, -11.616], [3.8, 6.841, -11.422], [3.902, 10.861, -9.74], [5.776, 1.462, -9.7], [7.619, 0.049, -9.675], [2.002, 1.472, -9.626], [1.88, 6.872, -9.614], [0.053, 5.407, -9.548], [5.794, 6.713, -9.512], [3.836, 5.332, -9.49], [3.862, 9.568, -7.746], [0.011, 9.557, -7.741], [5.772, 2.704, -7.699], [1.942, 8.215, -7.705], [5.78, 8.206, -7.703], [7.7, 4.043, -7.666], [1.916, 2.689, -7.632], [3.842, 4.029, -7.588], [5.782, 6.822, -5.783], [5.774, 1.353, -5.769], [1.918, 6.828, -5.786], [1.929, 1.314, -5.738], [-0.006, -0.013, -5.778], [0.006, 5.448, -5.769], [3.863, -0.012, -5.779], [3.844, 5.479, -5.742], [0.0, 9.519, -3.846], [0.0, 4.08, -3.846], [3.846, 9.519, -3.846], [3.846, 4.08, -3.846], [1.923, 2.72, -3.846], [1.923, 8.159, -3.846], [5.77, 2.72, -3.846], [5.77, 8.159, -3.846], [1.923, 1.36, -1.923], [1.923, 6.8, -1.923], [5.77, 1.36, -1.923], [5.77, 6.8, -1.923], [3.846, 5.44, -1.923], [3.846, 0.0, -1.923], [0.0, 5.44, -1.923], [0.0, 0.0, -1.923], [3.846, 4.08, 0.0], [3.846, 9.519, 0.0], [0.0, 4.08, 0.0], [0.0, 9.519, 0.0], [5.77, 8.159, 0.0], [5.77, 2.72, 0.0], [1.923, 8.159, 0.0], [1.923, 2.72, 0.0], [5.77, 6.8, 1.923], [5.77, 1.36, 1.923], [1.923, 6.8, 1.923], [1.923, 1.36, 1.923], [0.0, 0.0, 1.923], [0.0, 5.44, 1.923], [3.846, 0.0, 1.923], [3.846, 5.44, 1.923], [0.0, 9.519, 3.846], [0.0, 4.08, 3.846], [3.846, 9.519, 3.846], [3.846, 4.08, 3.846], [1.923, 2.72, 3.846], [1.923, 8.159, 3.846], [5.77, 2.72, 3.846], [5.77, 8.159, 3.846], [1.908, 1.392, 5.793], [1.932, 6.764, 5.74], [5.782, 1.374, 5.78], [5.752, 6.769, 5.754], [3.842, 5.392, 5.796], [3.837, 0.055, 5.744], [-0.005, 5.42, 5.786], [0.005, 0.011, 5.761], [5.739, 8.202, 7.609], [-0.002, 9.47, 7.633], [1.942, 8.156, 7.62], [3.833, 9.546, 7.625], [7.676, 4.079, 7.743], [5.774, 2.686, 7.739], [3.851, 4.038, 7.755], [1.898, 2.71, 7.765], [5.74, 6.894, 9.514], [2.003, 6.805, 9.523], [7.685, 5.598, 9.551], [1.845, 1.23, 9.632], [3.841, 10.792, 9.623], [7.658, 10.675, 9.624], [3.924, 5.413, 9.659], [5.835, 1.305, 9.666], [2.055, 8.01, 11.518], [3.899, 1.579, 11.63], [7.083, 4.859, 11.665], [7.665, 9.45, 11.669], [6.508, 2.51, 11.682], [5.696, 7.848, 11.677], [4.68, 4.4, 11.689], [3.888, 9.641, 11.712], [1.188, 1.77, 11.86], [2.416, 6.619, 12.554], [1.601, 9.901, 13.68], [2.977, 5.026, 13.687], [5.785, 5.898, 13.706], [3.656, 7.881, 13.71], [7.166, 0.926, 13.741], [0.883, 6.883, 13.786], [0.173, 3.815, 13.814], [5.045, 2.892, 13.831], [6.466, 8.896, 13.862], [4.379, 10.874, 13.904], [2.328, 1.951, 13.967], [4.13, 6.229, 14.896], [1.325, 5.239, 14.903], [2.028, 8.216, 14.928], [6.238, 4.246, 14.948], [6.91, 7.224, 14.958], [7.658, 10.184, 14.99], [4.827, 9.189, 14.997], [3.442, 3.298, 15.008], [2.739, 0.277, 15.018], [5.548, 1.284, 15.029], [0.627, 2.234, 15.038], [7.386, 5.571, 16.106], [2.489, 6.548, 16.106], [4.592, 4.593, 16.113], [5.275, 7.524, 16.11], [3.179, 9.494, 16.132], [0.405, 8.52, 16.129], [1.794, 3.624, 16.146], [1.088, 0.598, 16.155], [6.687, 2.603, 16.159], [6.0, 10.502, 16.162], [3.906, 1.62, 16.204], [4.337, 10.818, 18.384], [1.537, 9.824, 18.378], [6.44, 8.838, 18.373], [5.042, 2.944, 18.383], [2.236, 1.943, 18.388], [7.133, 0.938, 18.384], [5.739, 5.89, 18.364], [2.944, 4.916, 18.365], [0.146, 3.93, 18.374], [3.634, 7.85, 18.366], [0.846, 6.871, 18.364], [5.987, 10.501, 20.612], [3.189, 9.511, 20.613], [0.391, 8.522, 20.61], [6.688, 2.595, 20.611], [3.89, 1.604, 20.607], [1.092, 0.613, 20.612], [7.385, 5.561, 20.61], [4.588, 4.574, 20.611], [1.792, 3.585, 20.611], [5.286, 7.535, 20.61], [2.489, 6.548, 20.609], [5.53, 1.28, 21.775], [2.733, 0.29, 21.776], [7.627, 10.178, 21.776], [6.23, 4.249, 21.775], [3.433, 3.259, 21.775], [0.635, 2.27, 21.775], [6.928, 7.212, 21.776], [4.131, 6.224, 21.776], [1.334, 5.237, 21.776], [4.83, 9.189, 21.777], [2.032, 8.2, 21.777], [4.374, 10.843, 22.945], [1.576, 9.851, 22.942], [6.473, 8.862, 22.944], [5.076, 2.935, 22.942], [2.277, 1.945, 22.942], [7.173, 0.954, 22.941], [5.775, 5.898, 22.945], [2.977, 4.911, 22.945], [0.18, 3.923, 22.944], [3.676, 7.872, 22.945], [0.878, 6.885, 22.944], [6.037, 10.52, 25.165], [3.216, 9.511, 25.167], [0.433, 8.532, 25.178], [6.728, 2.624, 25.178], [3.932, 1.642, 25.163], [1.127, 0.626, 25.17], [7.422, 5.581, 25.188], [4.63, 4.601, 25.184], [1.829, 3.618, 25.179], [5.325, 7.542, 25.181], [2.529, 6.562, 25.186]]}, "structure_relaxed_in_r2scan": {"lattice_angstrom": [[7.693, 0.0, 0.0], [0.0, 10.879, 0.0], [2.417, -0.151, 43.578]], "species": ["Ti", "Ti", "Ti", "Ti", "Ti", "Ti", "Ti", "Ti", "Ti", "Ti", "Ti", "N", "N", "N", "N", "N", "N", "N", "N", "N", "N", "N", "Ti", "Ti", "Ti", "Ti", "Ti", "Ti", "Ti", "Ti", "Ti", "Ti", "Ti", "Si", "Si", "Si", "Si", "Si", "Si", "Si", "Ti", "Si", "Ti", "Si", "Si", "Si", "Si", "Si", "Si", "Si", "Si", "Si", "Si", "Si", "Si", "Si", "Si", "Si", "Si", "Si", "Si", "Si", "Si", "Si", "Si", "Si", "Si", "Si", "Si", "Si", "Si", "Si", "Si", "Si", "Si", "Si", "Si", "Si", "Si", "Si", "Si", "Si", "Si", "Si", "Si", "Si", "Si", "Si", "Si", "Si", "Si", "Si", "Si", "Si", "Si", "Si", "Si", "Si", "Si", "Si", "Si", "Si", "Si", "Si", "Si", "Si", "Si", "Si", "Si", "Si", "Si", "Si", "Si", "Si", "Si", "Si", "Si", "Si", "Si", "Si", "Si", "Si", "Si", "Si", "Si", "Si", "Si", "Si", "Si", "Si", "Si", "Si", "Ti", "Si", "Si", "Si", "Si", "Si", "Si", "Si", "N", "Ti", "Ti", "Ti", "Ti", "Ti", "Ti", "Ti", "Ti", "Ti", "Ti", "Ti", "N", "N", "N", "N", "N", "N", "N", "N", "N", "N", "N", "Ti", "Ti", "Ti", "Ti", "Ti", "Ti", "Ti", "Ti", "Ti", "Ti", "Ti", "Al", "Al", "Al", "Al", "Al", "Al", "Al", "Al", "Al", "Al", "Al", "Ti", "Ti", "Ti", "Ti", "Ti", "Ti", "Ti", "Ti", "Ti", "Ti", "Ti", "N", "N", "N", "N", "N", "N", "N", "N", "N", "N", "N", "Ti", "Ti", "Ti", "Ti", "Ti", "Ti", "Ti", "Ti", "Ti", "Ti", "Ti", "Al", "Al", "Al", "Al", "Al", "Al", "Al", "Al", "Al", "Al", "Al"], "cartesian_positions_angstrom": [[1.94, 0.113, -16.189], [7.532, 2.084, -16.169], [4.067, 9.013, -16.136], [6.826, 9.992, -16.132], [1.242, 8.008, -16.128], [4.757, 1.115, -16.14], [2.648, 3.101, -16.133], [5.438, 4.079, -16.12], [0.569, 5.068, -16.092], [3.356, 6.029, -16.094], [6.16, 7.029, -16.084], [2.412, 9.363, -15.015], [0.283, 0.43, -15.011], [3.095, 1.45, -15.011], [5.893, 2.41, -14.998], [1.009, 3.418, -14.963], [4.521, 7.367, -14.957], [5.21, 10.343, -14.948], [7.301, 8.342, -14.94], [3.814, 4.396, -14.936], [6.618, 5.391, -14.914], [1.738, 6.365, -14.908], [1.459, 1.718, -13.874], [7.044, 3.704, -13.852], [3.521, 10.698, -13.851], [0.775, 9.689, -13.845], [2.866, 7.739, -13.816], [4.249, 2.736, -13.754], [6.368, 0.778, -13.757], [4.977, 5.768, -13.709], [0.136, 6.673, -13.688], [5.627, 8.725, -13.698], [2.22, 4.702, -13.646], [7.006, 9.804, -11.729], [6.034, 2.636, -11.727], [3.839, 9.349, -11.688], [1.456, 8.138, -11.713], [6.342, 7.3, -11.725], [0.324, 4.508, -11.694], [2.198, 2.757, -11.705], [1.746, 0.05, -11.621], [4.163, 4.252, -11.63], [3.735, 6.797, -11.472], [3.915, 10.835, -9.753], [5.788, 1.443, -9.701], [7.627, 0.017, -9.68], [2.051, 1.478, -9.625], [1.841, 6.885, -9.615], [0.029, 5.404, -9.556], [5.776, 6.734, -9.524], [3.825, 5.347, -9.484], [3.87, 9.571, -7.751], [0.016, 9.56, -7.734], [5.762, 2.701, -7.704], [1.946, 8.217, -7.704], [5.788, 8.206, -7.705], [7.692, 4.041, -7.666], [1.909, 2.689, -7.638], [3.833, 4.03, -7.587], [5.783, 6.821, -5.787], [5.77, 1.358, -5.77], [1.922, 6.83, -5.788], [1.928, 1.319, -5.741], [-0.007, -0.007, -5.778], [0.008, 5.447, -5.773], [3.861, -0.014, -5.781], [3.847, 5.476, -5.742], [0.0, 9.519, -3.846], [0.0, 4.08, -3.846], [3.846, 9.519, -3.846], [3.846, 4.08, -3.846], [1.923, 2.72, -3.846], [1.923, 8.159, -3.846], [5.77, 2.72, -3.846], [5.77, 8.159, -3.846], [1.923, 1.36, -1.923], [1.923, 6.8, -1.923], [5.77, 1.36, -1.923], [5.77, 6.8, -1.923], [3.846, 5.44, -1.923], [3.846, 0.0, -1.923], [0.0, 5.44, -1.923], [0.0, 0.0, -1.923], [3.846, 4.08, 0.0], [3.846, 9.519, 0.0], [0.0, 4.08, 0.0], [0.0, 9.519, 0.0], [5.77, 8.159, 0.0], [5.77, 2.72, 0.0], [1.923, 8.159, 0.0], [1.923, 2.72, 0.0], [5.77, 6.8, 1.923], [5.77, 1.36, 1.923], [1.923, 6.8, 1.923], [1.923, 1.36, 1.923], [0.0, 0.0, 1.923], [0.0, 5.44, 1.923], [3.846, 0.0, 1.923], [3.846, 5.44, 1.923], [0.0, 9.519, 3.846], [0.0, 4.08, 3.846], [3.846, 9.519, 3.846], [3.846, 4.08, 3.846], [1.923, 2.72, 3.846], [1.923, 8.159, 3.846], [5.77, 2.72, 3.846], [5.77, 8.159, 3.846], [1.91, 1.393, 5.79], [1.932, 6.762, 5.739], [5.788, 1.37, 5.775], [5.752, 6.765, 5.751], [3.842, 5.388, 5.797], [3.84, 0.053, 5.741], [-0.005, 5.418, 5.787], [0.012, 0.005, 5.759], [5.749, 8.194, 7.607], [0.008, 9.468, 7.629], [1.952, 8.143, 7.622], [3.842, 9.536, 7.615], [7.676, 4.081, 7.741], [5.78, 2.677, 7.734], [3.854, 4.022, 7.748], [1.891, 2.702, 7.765], [5.759, 6.894, 9.522], [2.03, 6.788, 9.522], [7.7, 5.588, 9.553], [1.856, 1.231, 9.627], [3.848, 10.774, 9.602], [7.658, 10.669, 9.622], [3.952, 5.395, 9.651], [5.836, 1.313, 9.656], [2.039, 8.001, 11.51], [3.891, 1.53, 11.615], [7.102, 4.854, 11.673], [7.686, 9.39, 11.656], [6.504, 2.479, 11.706], [5.689, 7.821, 11.689], [4.702, 4.422, 11.701], [3.915, 9.657, 11.744], [1.16, 1.701, 11.868], [2.416, 6.625, 12.547], [1.601, 9.905, 13.677], [2.96, 5.023, 13.699], [5.786, 5.918, 13.716], [3.652, 7.897, 13.698], [7.181, 0.963, 13.759], [0.875, 6.883, 13.775], [0.157, 3.826, 13.845], [5.038, 2.906, 13.814], [6.485, 8.907, 13.859], [4.375, 10.902, 13.892], [2.34, 1.975, 13.934], [4.117, 6.238, 14.902], [1.311, 5.245, 14.923], [2.027, 8.226, 14.934], [6.233, 4.248, 14.974], [6.91, 7.245, 14.958], [7.659, 10.203, 14.976], [4.84, 9.209, 14.999], [3.441, 3.309, 15.01], [2.739, 0.297, 15.013], [5.549, 1.303, 15.011], [0.626, 2.247, 15.047], [7.379, 5.6, 16.108], [2.492, 6.571, 16.093], [4.595, 4.604, 16.115], [5.27, 7.543, 16.108], [3.183, 9.515, 16.129], [0.406, 8.547, 16.13], [1.795, 3.634, 16.151], [1.092, 0.611, 16.159], [6.689, 2.609, 16.174], [6.005, 10.521, 16.165], [3.912, 1.64, 16.203], [4.298, 10.817, 18.386], [1.498, 9.829, 18.382], [6.396, 8.836, 18.37], [5.007, 2.943, 18.39], [2.192, 1.938, 18.388], [7.09, 0.936, 18.392], [5.705, 5.893, 18.368], [2.917, 4.911, 18.37], [0.106, 3.929, 18.381], [3.596, 7.848, 18.368], [0.811, 6.871, 18.367], [5.989, 10.513, 20.619], [3.192, 9.524, 20.622], [0.391, 8.537, 20.619], [6.694, 2.611, 20.62], [3.893, 1.619, 20.619], [1.098, 0.627, 20.622], [7.389, 5.576, 20.616], [4.592, 4.591, 20.622], [1.796, 3.6, 20.62], [5.29, 7.55, 20.615], [2.492, 6.563, 20.621], [5.53, 1.286, 21.788], [2.732, 0.295, 21.793], [7.626, 10.184, 21.792], [6.231, 4.255, 21.792], [3.434, 3.266, 21.791], [0.636, 2.276, 21.791], [6.929, 7.219, 21.792], [4.132, 6.232, 21.792], [1.334, 5.243, 21.791], [4.83, 9.193, 21.794], [2.032, 8.207, 21.792], [4.367, 10.842, 22.961], [1.571, 9.851, 22.962], [6.468, 8.863, 22.965], [5.071, 2.933, 22.96], [2.272, 1.947, 22.963], [7.167, 0.954, 22.958], [5.772, 5.902, 22.96], [2.974, 4.913, 22.964], [0.177, 3.925, 22.961], [3.67, 7.873, 22.964], [0.876, 6.886, 22.966], [6.071, 10.53, 25.195], [3.249, 9.524, 25.199], [0.466, 8.534, 25.21], [6.766, 2.626, 25.205], [3.963, 1.647, 25.192], [1.162, 0.638, 25.197], [7.453, 5.598, 25.219], [4.663, 4.617, 25.211], [1.866, 3.632, 25.212], [5.357, 7.556, 25.213], [2.557, 6.567, 25.219]]}}, {"contact_face": "(0001)", "contact_strains_percent": [5.5, -3.1], "area_angstrom2": 62.8, "formula": "Al16N24Si78Ti52", "electron_barrier_eV": 0.26, "hole_barrier_eV": 0.86, "interface_energy_J_per_m2": -0.72, "k_mesh": [6, 2, 1], "largest_force_eV_per_angstrom": 0.103, "relaxation_settled": true, "thickest_mixed_layer_angstrom": 0.5, "contact_atoms": 92, "contact_atoms_over_3.6_angstrom_from_the_semiconductors": 64, "structure_from_the_learned_potential": {"lattice_angstrom": [[0.0, 5.44, 0.0], [-11.539, 0.0, 0.0], [-4.27, 0.931, 43.374]], "species": ["Ti", "Ti", "Ti", "Ti", "Ti", "Ti", "Ti", "Ti", "N", "N", "N", "N", "N", "N", "N", "N", "Ti", "Ti", "Ti", "Ti", "Ti", "Ti", "Ti", "Ti", "Si", "Si", "Si", "Si", "Si", "Si", "Ti", "Ti", "Si", "Si", "Si", "Si", "Si", "Si", "Si", "Si", "Si", "Si", "Si", "Si", "Si", "Si", "Si", "Si", "Si", "Si", "Si", "Si", "Si", "Si", "Si", "Si", "Si", "Si", "Si", "Si", "Si", "Si", "Si", "Si", "Si", "Si", "Si", "Si", "Si", "Si", "Si", "Si", "Si", "Si", "Si", "Si", "Si", "Si", "Si", "Si", "Si", "Si", "Si", "Si", "Si", "Si", "Si", "Si", "Si", "Si", "Si", "Si", "Si", "Si", "Si", "Si", "Si", "Si", "Ti", "Ti", "Si", "Si", "Si", "Si", "Si", "Si", "Ti", "Ti", "Ti", "Ti", "Ti", "Ti", "Ti", "Ti", "N", "N", "N", "N", "N", "N", "N", "N", "Ti", "Ti", "Ti", "Ti", "Ti", "Ti", "Ti", "Ti", "Al", "Al", "Al", "Al", "Al", "Al", "Al", "Al", "Ti", "Ti", "Ti", "Ti", "Ti", "Ti", "Ti", "Ti", "N", "N", "N", "N", "N", "N", "N", "N", "Ti", "Ti", "Ti", "Ti", "Ti", "Ti", "Ti", "Ti", "Al", "Al", "Al", "Al", "Al", "Al", "Al", "Al"], "cartesian_positions_angstrom": [[-1.713, 4.76, -16.161], [-0.25, 2.029, -16.151], [-10.338, 4.751, -16.101], [-3.197, 2.019, -16.122], [-8.895, 2.026, -16.063], [-4.63, 4.761, -16.076], [-7.469, 4.738, -16.029], [-6.049, 2.007, -16.024], [-1.73, 2.929, -15.071], [-0.251, 0.212, -15.018], [-10.384, 2.943, -14.973], [-3.159, 0.252, -14.988], [-8.916, 0.218, -14.887], [-4.607, 2.922, -14.914], [-7.493, 2.94, -14.864], [-6.02, 0.227, -14.838], [-3.128, 3.902, -13.915], [-1.664, 1.119, -13.897], [-0.368, 3.8, -13.85], [-10.368, 1.158, -13.775], [-9.034, 3.854, -13.722], [-6.018, 3.859, -13.715], [-7.475, 1.104, -13.688], [-4.521, 1.138, -13.638], [-10.843, 4.928, -11.895], [-2.491, 2.426, -11.866], [-8.831, 2.184, -11.76], [-4.365, 4.265, -11.729], [-7.61, 4.37, -11.667], [-6.2, 2.328, -11.642], [-1.903, 5.095, -11.519], [-11.482, 2.22, -11.373], [-11.499, 5.41, -9.672], [-3.884, 5.411, -9.68], [-1.945, 1.472, -9.675], [-9.568, 1.395, -9.595], [-7.679, 5.41, -9.571], [-5.779, 1.351, -9.58], [-11.52, 4.087, -7.698], [-3.853, 4.093, -7.713], [-5.759, 2.726, -7.683], [-9.597, 2.736, -7.672], [-1.932, 2.742, -7.694], [-7.679, 4.065, -7.666], [-1.922, 1.363, -5.776], [-9.616, 1.357, -5.764], [-5.759, 1.359, -5.766], [-0.002, 0.007, -5.771], [-7.687, 0.007, -5.762], [-3.84, 0.0, -5.775], [0.0, 4.08, -3.846], [-7.693, 4.08, -3.846], [-3.846, 4.08, -3.846], [-9.616, 2.72, -3.846], [-5.77, 2.72, -3.846], [-1.923, 2.72, -3.846], [-9.616, 1.36, -1.923], [-5.77, 1.36, -1.923], [-1.923, 1.36, -1.923], [-7.693, 0.0, -1.923], [-3.846, 0.0, -1.923], [0.0, 0.0, -1.923], [-7.693, 4.08, 0.0], [-3.846, 4.08, 0.0], [0.0, 4.08, 0.0], [-5.77, 2.72, 0.0], [-1.923, 2.72, 0.0], [-9.616, 2.72, 0.0], [-5.77, 1.36, 1.923], [-1.923, 1.36, 1.923], [-9.616, 1.36, 1.923], [-3.846, 0.0, 1.923], [0.0, 0.0, 1.923], [-7.693, 0.0, 1.923], [-3.846, 4.08, 3.846], [0.0, 4.08, 3.846], [-7.693, 4.08, 3.846], [-1.923, 2.72, 3.846], [-9.616, 2.72, 3.846], [-5.77, 2.72, 3.846], [-1.922, 1.356, 5.773], [-9.622, 1.36, 5.775], [-5.776, 1.354, 5.763], [-0.002, -0.0, 5.776], [-7.703, 0.002, 5.765], [-3.847, 0.004, 5.763], [-11.531, 4.059, 7.694], [-3.867, 4.067, 7.673], [-5.784, 2.737, 7.665], [-7.704, 4.075, 7.681], [-1.944, 2.715, 7.699], [-9.61, 2.712, 7.709], [-7.69, 5.444, 9.582], [-5.792, 1.389, 9.568], [-3.899, 5.407, 9.598], [-9.578, 1.393, 9.671], [-11.518, 5.318, 9.679], [-1.962, 1.383, 9.668], [-1.999, 4.578, 11.377], [-11.548, 1.714, 11.507], [-7.249, 4.513, 11.658], [-5.861, 2.432, 11.667], [-9.071, 2.449, 11.745], [-4.653, 4.618, 11.761], [-10.987, 4.379, 11.857], [-2.61, 1.87, 11.893], [-8.941, 0.246, 13.64], [-5.985, 0.272, 13.695], [-7.444, 2.955, 13.709], [-4.432, 2.956, 13.718], [-3.099, 0.211, 13.776], [-1.556, 3.016, 13.842], [-0.266, 0.26, 13.888], [-10.331, 2.917, 13.894], [-7.444, 1.146, 14.841], [-5.971, 3.872, 14.867], [-4.546, 1.156, 14.89], [-8.857, 3.892, 14.908], [-10.308, 1.126, 14.98], [-3.079, 3.866, 14.971], [-1.674, 1.161, 15.013], [-0.193, 3.884, 15.06], [-7.414, 4.803, 16.024], [-5.994, 2.074, 16.029], [-8.834, 2.052, 16.072], [-4.566, 4.784, 16.064], [-10.268, 4.792, 16.114], [-3.122, 2.06, 16.098], [-1.671, 4.782, 16.147], [-0.208, 2.053, 16.154], [-4.564, 3.001, 18.301], [-3.124, 0.282, 18.319], [-7.415, 3.005, 18.292], [-5.989, 0.286, 18.291], [-10.284, 2.996, 18.325], [-8.838, 0.289, 18.307], [-1.672, 2.994, 18.331], [-0.202, 0.28, 18.335], [-4.547, 4.783, 20.537], [-3.105, 2.065, 20.539], [-7.424, 4.784, 20.536], [-5.986, 2.063, 20.535], [-10.307, 4.786, 20.538], [-8.865, 2.065, 20.536], [-1.659, 4.786, 20.534], [-0.213, 2.066, 20.534], [-5.986, 3.869, 21.687], [-4.544, 1.15, 21.686], [-8.87, 3.872, 21.684], [-7.428, 1.15, 21.685], [-0.214, 3.876, 21.682], [-10.312, 1.156, 21.683], [-3.1, 3.873, 21.684], [-1.656, 1.155, 21.682], [-4.539, 2.956, 22.832], [-3.093, 0.237, 22.829], [-7.432, 2.956, 22.83], [-5.986, 0.236, 22.833], [-10.314, 2.958, 22.832], [-8.874, 0.237, 22.832], [-1.651, 2.959, 22.832], [-0.212, 0.24, 22.834], [-4.521, 4.754, 25.036], [-3.07, 2.025, 25.049], [-7.453, 4.753, 25.042], [-5.992, 2.028, 25.032], [-10.323, 4.745, 25.076], [-8.9, 2.021, 25.06], [-1.631, 4.748, 25.068], [-0.207, 2.023, 25.078]]}, "structure_relaxed_in_r2scan": {"lattice_angstrom": [[0.0, 5.44, 0.0], [-11.539, 0.0, 0.0], [-4.264, 1.082, 43.416]], "species": ["Ti", "Ti", "Ti", "Ti", "Ti", "Ti", "Ti", "Ti", "N", "N", "N", "N", "N", "N", "N", "N", "Ti", "Ti", "Ti", "Ti", "Ti", "Ti", "Ti", "Ti", "Si", "Si", "Si", "Si", "Si", "Si", "Ti", "Ti", "Si", "Si", "Si", "Si", "Si", "Si", "Si", "Si", "Si", "Si", "Si", "Si", "Si", "Si", "Si", "Si", "Si", "Si", "Si", "Si", "Si", "Si", "Si", "Si", "Si", "Si", "Si", "Si", "Si", "Si", "Si", "Si", "Si", "Si", "Si", "Si", "Si", "Si", "Si", "Si", "Si", "Si", "Si", "Si", "Si", "Si", "Si", "Si", "Si", "Si", "Si", "Si", "Si", "Si", "Si", "Si", "Si", "Si", "Si", "Si", "Si", "Si", "Si", "Si", "Si", "Si", "Ti", "Ti", "Si", "Si", "Si", "Si", "Si", "Si", "Ti", "Ti", "Ti", "Ti", "Ti", "Ti", "Ti", "Ti", "N", "N", "N", "N", "N", "N", "N", "N", "Ti", "Ti", "Ti", "Ti", "Ti", "Ti", "Ti", "Ti", "Al", "Al", "Al", "Al", "Al", "Al", "Al", "Al", "Ti", "Ti", "Ti", "Ti", "Ti", "Ti", "Ti", "Ti", "N", "N", "N", "N", "N", "N", "N", "N", "Ti", "Ti", "Ti", "Ti", "Ti", "Ti", "Ti", "Ti", "Al", "Al", "Al", "Al", "Al", "Al", "Al", "Al"], "cartesian_positions_angstrom": [[-1.713, 4.679, -16.165], [-0.265, 1.942, -16.137], [-10.356, 4.669, -16.096], [-3.191, 1.938, -16.134], [-8.92, 1.938, -16.057], [-4.629, 4.682, -16.099], [-7.476, 4.657, -16.025], [-6.04, 1.933, -16.032], [-1.729, 2.855, -15.062], [-0.26, 0.124, -14.994], [-10.391, 2.841, -14.956], [-3.159, 0.157, -14.988], [-8.925, 0.13, -14.891], [-4.603, 2.84, -14.923], [-7.49, 2.849, -14.889], [-6.022, 0.142, -14.864], [-3.129, 3.806, -13.915], [-1.687, 1.03, -13.875], [-0.364, 3.705, -13.811], [-10.385, 1.043, -13.727], [-9.018, 3.769, -13.745], [-6.009, 3.789, -13.721], [-7.468, 1.031, -13.714], [-4.527, 1.041, -13.656], [-10.788, 4.727, -11.823], [-2.486, 2.412, -11.889], [-8.835, 2.109, -11.772], [-4.341, 4.308, -11.76], [-7.633, 4.315, -11.687], [-6.248, 2.261, -11.667], [-1.828, 5.08, -11.518], [-11.497, 2.044, -11.377], [-11.443, 5.358, -9.686], [-3.869, 5.393, -9.684], [-1.99, 1.571, -9.736], [-9.546, 1.383, -9.576], [-7.677, 5.379, -9.58], [-5.772, 1.333, -9.586], [-11.523, 4.08, -7.707], [-3.857, 4.09, -7.716], [-5.759, 2.71, -7.682], [-9.602, 2.727, -7.664], [-1.941, 2.741, -7.7], [-7.682, 4.05, -7.663], [-1.921, 1.359, -5.78], [-9.616, 1.346, -5.762], [-5.763, 1.351, -5.764], [-0.003, -0.004, -5.773], [-7.686, -0.002, -5.766], [-3.842, -0.004, -5.778], [0.0, 4.08, -3.846], [-7.693, 4.08, -3.846], [-3.846, 4.08, -3.846], [-9.616, 2.72, -3.846], [-5.77, 2.72, -3.846], [-1.923, 2.72, -3.846], [-9.616, 1.36, -1.923], [-5.77, 1.36, -1.923], [-1.923, 1.36, -1.923], [-7.693, 0.0, -1.923], [-3.846, 0.0, -1.923], [0.0, 0.0, -1.923], [-7.693, 4.08, 0.0], [-3.846, 4.08, 0.0], [0.0, 4.08, 0.0], [-5.77, 2.72, 0.0], [-1.923, 2.72, 0.0], [-9.616, 2.72, 0.0], [-5.77, 1.36, 1.923], [-1.923, 1.36, 1.923], [-9.616, 1.36, 1.923], [-3.846, 0.0, 1.923], [0.0, 0.0, 1.923], [-7.693, 0.0, 1.923], [-3.846, 4.08, 3.846], [0.0, 4.08, 3.846], [-7.693, 4.08, 3.846], [-1.923, 2.72, 3.846], [-9.616, 2.72, 3.846], [-5.77, 2.72, 3.846], [-1.919, 1.362, 5.775], [-9.617, 1.362, 5.778], [-5.774, 1.36, 5.768], [0.0, -0.001, 5.779], [-7.697, 0.006, 5.763], [-3.844, 0.012, 5.761], [-11.521, 4.056, 7.7], [-3.859, 4.071, 7.665], [-5.778, 2.746, 7.665], [-7.7, 4.087, 7.68], [-1.938, 2.717, 7.708], [-9.603, 2.708, 7.714], [-7.694, 5.456, 9.586], [-5.79, 1.412, 9.581], [-3.92, 5.41, 9.579], [-9.597, 1.396, 9.678], [-11.463, 5.215, 9.741], [-2.028, 1.437, 9.689], [-1.971, 4.746, 11.379], [-11.639, 1.711, 11.517], [-7.221, 4.532, 11.672], [-5.834, 2.476, 11.688], [-9.116, 2.42, 11.779], [-4.634, 4.681, 11.774], [-10.979, 4.375, 11.891], [-2.683, 2.065, 11.826], [-8.938, 0.307, 13.66], [-5.997, 0.314, 13.719], [-7.458, 2.996, 13.722], [-4.45, 3.017, 13.749], [-3.083, 0.304, 13.729], [-1.565, 3.083, 13.812], [-0.243, 0.318, 13.876], [-10.336, 2.983, 13.912], [-7.445, 1.203, 14.868], [-5.977, 3.936, 14.893], [-4.542, 1.216, 14.894], [-8.864, 3.944, 14.925], [-10.308, 1.19, 14.988], [-3.077, 3.944, 14.958], [-1.668, 1.223, 14.996], [-0.198, 3.93, 15.06], [-7.428, 4.851, 16.035], [-5.991, 2.127, 16.029], [-8.839, 2.102, 16.101], [-4.547, 4.847, 16.06], [-10.276, 4.846, 16.136], [-3.111, 2.116, 16.098], [-1.663, 4.843, 16.138], [-0.215, 2.107, 16.164], [-4.553, 3.102, 18.306], [-3.106, 0.384, 18.324], [-7.416, 3.115, 18.304], [-5.982, 0.394, 18.294], [-10.294, 3.097, 18.341], [-8.844, 0.381, 18.325], [-1.671, 3.092, 18.34], [-0.206, 0.366, 18.35], [-4.54, 4.837, 20.552], [-3.097, 2.116, 20.556], [-7.422, 4.837, 20.557], [-5.982, 2.114, 20.551], [-10.307, 4.838, 20.566], [-8.864, 2.116, 20.556], [-1.655, 4.839, 20.565], [-0.213, 2.119, 20.563], [-5.98, 3.928, 21.702], [-4.538, 1.209, 21.704], [-8.866, 3.931, 21.709], [-7.424, 1.209, 21.706], [-0.212, 3.934, 21.716], [-10.308, 1.212, 21.711], [-3.096, 3.931, 21.709], [-1.654, 1.213, 21.714], [-4.537, 3.023, 22.853], [-3.095, 0.306, 22.862], [-7.424, 3.024, 22.852], [-5.98, 0.302, 22.855], [-10.309, 3.024, 22.861], [-8.867, 0.305, 22.862], [-1.652, 3.024, 22.866], [-0.21, 0.308, 22.867], [-4.52, 4.77, 25.078], [-3.085, 2.039, 25.094], [-7.438, 4.766, 25.077], [-5.986, 2.058, 25.068], [-10.316, 4.747, 25.115], [-8.888, 2.041, 25.093], [-1.64, 4.76, 25.112], [-0.21, 2.029, 25.125]]}}, {"contact_face": "(0001)", "contact_strains_percent": [5.5, 3.4], "area_angstrom2": 83.7, "formula": "Al20N31Si104Ti61", "electron_barrier_eV": 0.31, "hole_barrier_eV": 0.8, "interface_energy_J_per_m2": -0.39, "k_mesh": [6, 2, 1], "largest_force_eV_per_angstrom": 0.033, "relaxation_settled": true, "thickest_mixed_layer_angstrom": 0.4, "contact_atoms": 112, "contact_atoms_over_3.6_angstrom_from_the_semiconductors": 74, "structure_from_the_learned_potential": {"lattice_angstrom": [[0.0, 5.44, 0.0], [-15.386, 0.0, 0.0], [6.373, 1.712, 42.94]], "species": ["Ti", "Ti", "Ti", "Ti", "Ti", "Ti", "Ti", "Ti", "Ti", "Ti", "N", "N", "N", "N", "N", "N", "N", "N", "N", "N", "Ti", "Ti", "Ti", "Ti", "Ti", "Ti", "Ti", "Ti", "Ti", "Ti", "N", "Si", "Si", "Si", "Si", "Si", "Si", "Si", "Si", "Si", "Si", "Si", "Si", "Si", "Si", "Si", "Si", "Si", "Si", "Si", "Si", "Si", "Si", "Si", "Si", "Si", "Si", "Si", "Si", "Si", "Si", "Si", "Si", "Si", "Si", "Si", "Si", "Si", "Si", "Si", "Si", "Si", "Si", "Si", "Si", "Si", "Si", "Si", "Si", "Si", "Si", "Si", "Si", "Si", "Si", "Si", "Si", "Si", "Si", "Si", "Si", "Si", "Si", "Si", "Si", "Si", "Si", "Si", "Si", "Si", "Si", "Si", "Si", "Si", "Si", "Si", "Si", "Si", "Si", "Si", "Si", "Si", "Si", "Si", "Si", "Si", "Si", "Si", "Si", "Si", "Si", "Si", "Si", "Si", "Si", "Si", "Si", "Ti", "Si", "Si", "Si", "Si", "Si", "Si", "Si", "Si", "Ti", "Ti", "Ti", "Ti", "Ti", "Ti", "Ti", "Ti", "Ti", "Ti", "N", "N", "N", "N", "N", "N", "N", "N", "N", "N", "Ti", "Ti", "Ti", "Ti", "Ti", "Ti", "Ti", "Ti", "Ti", "Ti", "Al", "Al", "Al", "Al", "Al", "Al", "Al", "Al", "Al", "Al", "Ti", "Ti", "Ti", "Ti", "Ti", "Ti", "Ti", "Ti", "Ti", "Ti", "N", "N", "N", "N", "N", "N", "N", "N", "N", "N", "Ti", "Ti", "Ti", "Ti", "Ti", "Ti", "Ti", "Ti", "Ti", "Ti", "Al", "Al", "Al", "Al", "Al", "Al", "Al", "Al", "Al", "Al"], "cartesian_positions_angstrom": [[-9.602, 1.549, -15.982], [-14.225, 4.267, -15.974], [-4.979, 4.266, -15.974], [-12.669, 1.526, -15.974], [-6.534, 1.524, -15.975], [-0.38, 1.534, -15.97], [-3.439, 1.533, -15.969], [-11.128, 4.293, -15.96], [-8.074, 4.292, -15.96], [-1.909, 4.271, -15.95], [-14.215, 2.423, -14.912], [-4.992, 2.422, -14.912], [-1.911, 2.46, -14.896], [-3.438, 5.156, -14.887], [-0.383, 5.157, -14.887], [-11.142, 2.445, -14.872], [-8.065, 2.446, -14.873], [-12.699, 5.207, -14.85], [-6.508, 5.207, -14.85], [-9.604, 5.204, -14.822], [-12.679, 3.38, -13.858], [-6.531, 3.38, -13.859], [-9.604, 3.314, -13.744], [-3.49, 3.3, -13.726], [-0.334, 3.299, -13.727], [-14.263, 0.643, -13.726], [-4.946, 0.642, -13.724], [-1.911, 0.671, -13.671], [-11.083, 0.673, -13.648], [-8.126, 0.675, -13.652], [-9.604, 1.518, -12.584], [-5.931, 2.216, -11.798], [-13.271, 2.216, -11.796], [-0.659, 4.804, -11.711], [-3.165, 4.807, -11.707], [-1.914, 2.682, -11.669], [-11.479, 4.017, -11.651], [-7.725, 4.012, -11.652], [-9.603, 2.591, -11.218], [-11.567, 5.323, -9.662], [-7.65, 5.321, -9.663], [-5.768, 1.317, -9.65], [-13.447, 1.319, -9.648], [-0.069, 0.129, -9.593], [-3.761, 0.127, -9.591], [-1.916, 1.583, -9.555], [-9.607, 1.178, -9.421], [-15.371, 4.133, -7.715], [-3.849, 4.132, -7.714], [-5.752, 2.716, -7.732], [-13.468, 2.718, -7.731], [-7.686, 4.025, -7.695], [-11.532, 4.026, -7.694], [-9.61, 2.664, -7.616], [-1.917, 2.832, -7.624], [-13.459, 1.371, -5.784], [-9.612, 1.32, -5.72], [-5.766, 1.37, -5.784], [-1.919, 1.374, -5.771], [-11.547, -0.015, -5.781], [-7.68, -0.016, -5.782], [-3.853, 0.018, -5.768], [0.014, 0.017, -5.768], [-11.539, 4.08, -3.846], [-7.693, 4.08, -3.846], [-3.846, 4.08, -3.846], [0.0, 4.08, -3.846], [-9.616, 2.72, -3.846], [-5.77, 2.72, -3.846], [-1.923, 2.72, -3.846], [-13.462, 2.72, -3.846], [-9.616, 1.36, -1.923], [-5.77, 1.36, -1.923], [-1.923, 1.36, -1.923], [-13.462, 1.36, -1.923], [-7.693, 0.0, -1.923], [-3.846, 0.0, -1.923], [0.0, 0.0, -1.923], [-11.539, 0.0, -1.923], [-7.693, 4.08, 0.0], [-3.846, 4.08, 0.0], [0.0, 4.08, 0.0], [-11.539, 4.08, 0.0], [-5.77, 2.72, 0.0], [-1.923, 2.72, 0.0], [-13.462, 2.72, 0.0], [-9.616, 2.72, 0.0], [-5.77, 1.36, 1.923], [-1.923, 1.36, 1.923], [-13.462, 1.36, 1.923], [-9.616, 1.36, 1.923], [-3.846, 0.0, 1.923], [0.0, 0.0, 1.923], [-11.539, 0.0, 1.923], [-7.693, 0.0, 1.923], [-3.846, 4.08, 3.846], [0.0, 4.08, 3.846], [-11.539, 4.08, 3.846], [-7.693, 4.08, 3.846], [-1.923, 2.72, 3.846], [-13.462, 2.72, 3.846], [-9.616, 2.72, 3.846], [-5.77, 2.72, 3.846], [-1.933, 1.372, 5.769], [-13.464, 1.371, 5.772], [-9.624, 1.329, 5.754], [-5.762, 1.343, 5.768], [-0.002, 0.032, 5.748], [-11.548, -0.005, 5.774], [-7.69, -0.024, 5.779], [-3.853, -0.009, 5.782], [-7.691, 3.954, 7.637], [-1.92, 2.808, 7.64], [-11.545, 4.043, 7.689], [-13.5, 2.756, 7.685], [-15.391, 4.146, 7.676], [-9.622, 2.65, 7.695], [-3.858, 4.088, 7.729], [-5.755, 2.655, 7.727], [-9.559, 1.189, 9.553], [-1.916, 1.526, 9.561], [-7.68, 5.183, 9.586], [-0.041, 0.112, 9.57], [-5.813, 1.19, 9.597], [-11.599, 5.39, 9.616], [-3.765, 0.066, 9.623], [-13.517, 1.468, 9.652], [-11.462, 1.861, 11.398], [-0.546, 4.683, 11.649], [-1.889, 2.61, 11.667], [-7.656, 4.065, 11.689], [-8.824, 1.907, 11.702], [-6.327, 1.933, 11.73], [-3.16, 4.745, 11.745], [-13.886, 2.498, 11.771], [-11.522, 4.594, 11.823], [-13.948, 0.519, 13.611], [-1.721, 0.553, 13.634], [-0.11, 3.186, 13.642], [-9.426, 3.362, 13.672], [-4.791, 0.552, 13.683], [-7.792, 0.556, 13.687], [-12.427, 3.208, 13.749], [-10.851, 0.607, 13.774], [-3.248, 3.252, 13.77], [-6.326, 3.318, 13.815], [-0.136, 1.395, 14.754], [-14.0, 4.152, 14.784], [-1.695, 4.15, 14.8], [-3.244, 1.424, 14.814], [-4.77, 4.201, 14.85], [-12.451, 1.412, 14.85], [-9.354, 1.495, 14.88], [-6.308, 1.475, 14.897], [-10.926, 4.181, 14.898], [-7.856, 4.19, 14.908], [-0.155, 5.05, 15.874], [-14.011, 2.32, 15.908], [-1.675, 2.327, 15.907], [-3.223, 5.081, 15.932], [-12.484, 5.059, 15.933], [-4.758, 2.357, 15.949], [-9.378, 5.089, 15.96], [-7.857, 2.368, 15.966], [-6.303, 5.107, 15.967], [-10.92, 2.362, 15.969], [-7.851, 0.56, 18.16], [-6.298, 3.279, 18.16], [-10.937, 0.546, 18.152], [-9.389, 3.28, 18.158], [-14.022, 0.535, 18.125], [-12.487, 3.259, 18.141], [-1.672, 0.54, 18.124], [-0.153, 3.258, 18.119], [-4.752, 0.555, 18.148], [-3.204, 3.264, 18.137], [-7.847, 2.358, 20.354], [-6.306, 5.078, 20.351], [-10.93, 2.353, 20.347], [-9.388, 5.076, 20.353], [-14.007, 2.348, 20.344], [-12.47, 5.07, 20.346], [-1.69, 2.35, 20.341], [-0.156, 5.068, 20.345], [-4.764, 2.357, 20.347], [-3.226, 5.072, 20.344], [-9.389, 1.451, 21.456], [-7.847, 4.172, 21.458], [-12.469, 1.445, 21.452], [-10.93, 4.167, 21.454], [-0.156, 1.444, 21.451], [-14.006, 4.163, 21.452], [-3.229, 1.45, 21.45], [-1.693, 4.165, 21.451], [-6.307, 1.453, 21.455], [-4.767, 4.17, 21.453], [-7.846, 0.542, 22.564], [-6.305, 3.263, 22.563], [-10.928, 0.539, 22.559], [-9.388, 3.26, 22.563], [-14.004, 0.536, 22.562], [-12.466, 3.256, 22.561], [-1.693, 0.539, 22.559], [-0.156, 3.257, 22.561], [-4.766, 0.543, 22.56], [-3.228, 3.261, 22.562], [-7.843, 2.344, 24.764], [-6.295, 5.082, 24.764], [-10.924, 2.339, 24.764], [-9.388, 5.072, 24.765], [-14.002, 2.34, 24.763], [-12.46, 5.069, 24.764], [-1.694, 2.339, 24.765], [-0.163, 5.078, 24.762], [-4.763, 2.341, 24.766], [-3.228, 5.084, 24.769]]}, "structure_relaxed_in_r2scan": {"lattice_angstrom": [[0.0, 5.44, 0.0], [-15.386, 0.0, 0.0], [6.383, 1.714, 42.989]], "species": ["Ti", "Ti", "Ti", "Ti", "Ti", "Ti", "Ti", "Ti", "Ti", "Ti", "N", "N", "N", "N", "N", "N", "N", "N", "N", "N", "Ti", "Ti", "Ti", "Ti", "Ti", "Ti", "Ti", "Ti", "Ti", "Ti", "N", "Si", "Si", "Si", "Si", "Si", "Si", "Si", "Si", "Si", "Si", "Si", "Si", "Si", "Si", "Si", "Si", "Si", "Si", "Si", "Si", "Si", "Si", "Si", "Si", "Si", "Si", "Si", "Si", "Si", "Si", "Si", "Si", "Si", "Si", "Si", "Si", "Si", "Si", "Si", "Si", "Si", "Si", "Si", "Si", "Si", "Si", "Si", "Si", "Si", "Si", "Si", "Si", "Si", "Si", "Si", "Si", "Si", "Si", "Si", "Si", "Si", "Si", "Si", "Si", "Si", "Si", "Si", "Si", "Si", "Si", "Si", "Si", "Si", "Si", "Si", "Si", "Si", "Si", "Si", "Si", "Si", "Si", "Si", "Si", "Si", "Si", "Si", "Si", "Si", "Si", "Si", "Si", "Si", "Si", "Si", "Si", "Ti", "Si", "Si", "Si", "Si", "Si", "Si", "Si", "Si", "Ti", "Ti", "Ti", "Ti", "Ti", "Ti", "Ti", "Ti", "Ti", "Ti", "N", "N", "N", "N", "N", "N", "N", "N", "N", "N", "Ti", "Ti", "Ti", "Ti", "Ti", "Ti", "Ti", "Ti", "Ti", "Ti", "Al", "Al", "Al", "Al", "Al", "Al", "Al", "Al", "Al", "Al", "Ti", "Ti", "Ti", "Ti", "Ti", "Ti", "Ti", "Ti", "Ti", "Ti", "N", "N", "N", "N", "N", "N", "N", "N", "N", "N", "Ti", "Ti", "Ti", "Ti", "Ti", "Ti", "Ti", "Ti", "Ti", "Ti", "Al", "Al", "Al", "Al", "Al", "Al", "Al", "Al", "Al", "Al"], "cartesian_positions_angstrom": [[-9.609, 1.551, -15.984], [-14.242, 4.271, -15.995], [-4.977, 4.271, -15.996], [-12.679, 1.53, -15.992], [-6.54, 1.529, -15.992], [-0.378, 1.538, -15.994], [-3.456, 1.537, -15.994], [-11.139, 4.305, -15.97], [-8.079, 4.304, -15.97], [-1.917, 4.271, -16.014], [-14.237, 2.43, -14.915], [-4.982, 2.429, -14.915], [-1.917, 2.438, -14.919], [-3.428, 5.145, -14.902], [-0.406, 5.146, -14.903], [-11.155, 2.462, -14.877], [-8.064, 2.461, -14.876], [-12.706, 5.211, -14.858], [-6.513, 5.21, -14.858], [-9.609, 5.2, -14.832], [-12.72, 3.404, -13.861], [-6.499, 3.403, -13.86], [-9.609, 3.308, -13.742], [-3.455, 3.305, -13.75], [-0.379, 3.306, -13.749], [-14.266, 0.642, -13.758], [-4.952, 0.641, -13.757], [-1.917, 0.598, -13.706], [-11.098, 0.67, -13.68], [-8.121, 0.67, -13.679], [-9.61, 1.51, -12.615], [-5.956, 2.197, -11.796], [-13.266, 2.198, -11.797], [-0.672, 4.779, -11.698], [-3.166, 4.779, -11.699], [-1.919, 2.662, -11.676], [-11.501, 3.993, -11.651], [-7.72, 3.993, -11.65], [-9.611, 2.579, -11.246], [-11.568, 5.322, -9.661], [-7.657, 5.322, -9.661], [-5.784, 1.328, -9.642], [-13.441, 1.328, -9.642], [-0.056, 0.111, -9.588], [-3.784, 0.11, -9.588], [-1.92, 1.551, -9.562], [-9.613, 1.186, -9.43], [-15.372, 4.127, -7.708], [-3.855, 4.127, -7.707], [-5.76, 2.718, -7.725], [-13.468, 2.718, -7.726], [-7.694, 4.031, -7.693], [-11.533, 4.031, -7.693], [-9.614, 2.665, -7.619], [-1.921, 2.823, -7.635], [-13.462, 1.37, -5.783], [-9.615, 1.322, -5.722], [-5.768, 1.369, -5.783], [-1.922, 1.373, -5.776], [-11.548, -0.014, -5.781], [-7.681, -0.014, -5.781], [-3.854, 0.016, -5.767], [0.01, 0.016, -5.767], [-11.539, 4.08, -3.846], [-7.693, 4.08, -3.846], [-3.846, 4.08, -3.846], [0.0, 4.08, -3.846], [-9.616, 2.72, -3.846], [-5.77, 2.72, -3.846], [-1.923, 2.72, -3.846], [-13.462, 2.72, -3.846], [-9.616, 1.36, -1.923], [-5.77, 1.36, -1.923], [-1.923, 1.36, -1.923], [-13.462, 1.36, -1.923], [-7.693, 0.0, -1.923], [-3.846, 0.0, -1.923], [0.0, 0.0, -1.923], [-11.539, 0.0, -1.923], [-7.693, 4.08, 0.0], [-3.846, 4.08, 0.0], [0.0, 4.08, 0.0], [-11.539, 4.08, 0.0], [-5.77, 2.72, 0.0], [-1.923, 2.72, 0.0], [-13.462, 2.72, 0.0], [-9.616, 2.72, 0.0], [-5.77, 1.36, 1.923], [-1.923, 1.36, 1.923], [-13.462, 1.36, 1.923], [-9.616, 1.36, 1.923], [-3.846, 0.0, 1.923], [0.0, 0.0, 1.923], [-11.539, 0.0, 1.923], [-7.693, 0.0, 1.923], [-3.846, 4.08, 3.846], [0.0, 4.08, 3.846], [-11.539, 4.08, 3.846], [-7.693, 4.08, 3.846], [-1.923, 2.72, 3.846], [-13.462, 2.72, 3.846], [-9.616, 2.72, 3.846], [-5.77, 2.72, 3.846], [-1.933, 1.37, 5.768], [-13.464, 1.374, 5.77], [-9.624, 1.338, 5.757], [-5.761, 1.351, 5.771], [-0.001, 0.033, 5.746], [-11.547, -0.002, 5.769], [-7.688, -0.014, 5.779], [-3.853, -0.005, 5.778], [-7.689, 3.972, 7.64], [-1.917, 2.803, 7.636], [-11.555, 4.053, 7.682], [-13.501, 2.752, 7.685], [-15.39, 4.144, 7.669], [-9.627, 2.669, 7.69], [-3.853, 4.094, 7.722], [-5.751, 2.668, 7.723], [-9.56, 1.199, 9.525], [-1.904, 1.521, 9.562], [-7.673, 5.213, 9.59], [-0.027, 0.102, 9.565], [-5.797, 1.215, 9.595], [-11.581, 5.377, 9.621], [-3.759, 0.068, 9.615], [-13.514, 1.48, 9.658], [-11.463, 1.82, 11.431], [-0.578, 4.696, 11.661], [-1.883, 2.607, 11.68], [-7.661, 4.06, 11.686], [-8.819, 1.928, 11.663], [-6.343, 1.952, 11.729], [-3.134, 4.757, 11.744], [-13.897, 2.433, 11.79], [-11.493, 4.568, 11.809], [-13.93, 0.513, 13.618], [-1.714, 0.551, 13.65], [-0.105, 3.187, 13.645], [-9.41, 3.33, 13.677], [-4.792, 0.573, 13.709], [-7.79, 0.597, 13.695], [-12.411, 3.204, 13.738], [-10.866, 0.595, 13.768], [-3.271, 3.238, 13.774], [-6.322, 3.322, 13.819], [-0.126, 1.388, 14.755], [-13.986, 4.144, 14.782], [-1.702, 4.152, 14.804], [-3.236, 1.428, 14.817], [-4.771, 4.206, 14.857], [-12.448, 1.415, 14.86], [-9.346, 1.492, 14.876], [-6.314, 1.488, 14.894], [-10.913, 4.157, 14.9], [-7.847, 4.202, 14.909], [-0.146, 5.045, 15.884], [-14.01, 2.316, 15.924], [-1.669, 2.332, 15.915], [-3.218, 5.089, 15.936], [-12.481, 5.056, 15.954], [-4.755, 2.356, 15.967], [-9.37, 5.09, 15.966], [-7.852, 2.371, 16.001], [-6.295, 5.114, 15.982], [-10.905, 2.361, 15.982], [-7.848, 0.565, 18.171], [-6.291, 3.292, 18.169], [-10.934, 0.539, 18.159], [-9.383, 3.295, 18.169], [-14.022, 0.541, 18.135], [-12.484, 3.264, 18.151], [-1.665, 0.547, 18.133], [-0.144, 3.274, 18.131], [-4.744, 0.569, 18.161], [-3.2, 3.279, 18.145], [-7.838, 2.355, 20.36], [-6.297, 5.078, 20.361], [-10.923, 2.35, 20.357], [-9.381, 5.074, 20.367], [-14.003, 2.341, 20.35], [-12.465, 5.066, 20.356], [-1.685, 2.347, 20.353], [-0.15, 5.062, 20.352], [-4.757, 2.356, 20.359], [-3.219, 5.07, 20.354], [-9.38, 1.45, 21.473], [-7.838, 4.172, 21.477], [-12.463, 1.443, 21.468], [-10.924, 4.168, 21.471], [-0.151, 1.444, 21.47], [-14.002, 4.162, 21.47], [-3.221, 1.452, 21.474], [-1.686, 4.166, 21.472], [-6.298, 1.455, 21.476], [-4.759, 4.173, 21.474], [-7.839, 0.549, 22.591], [-6.299, 3.271, 22.592], [-10.923, 0.545, 22.587], [-9.382, 3.265, 22.584], [-14.0, 0.543, 22.589], [-12.462, 3.261, 22.582], [-1.687, 0.547, 22.588], [-0.152, 3.266, 22.59], [-4.759, 0.551, 22.59], [-3.223, 3.272, 22.592], [-7.84, 2.34, 24.791], [-6.295, 5.068, 24.798], [-10.921, 2.336, 24.785], [-9.38, 5.051, 24.786], [-13.999, 2.334, 24.79], [-12.461, 5.048, 24.785], [-1.689, 2.338, 24.798], [-0.156, 5.064, 24.797], [-4.761, 2.34, 24.798], [-3.225, 5.079, 24.805]]}}], "notes_on_the_results": {"notes": ["a negative interface energy may mean that the two crystals gain by reacting, or may come from where a free chemical potential was put in its range. The barrier is that of the arrangements found, and another search could give a different one", "the search could add or remove atoms at the chemical potentials given, as if from a reservoir, and the interface energy includes what that gained; had the two crystals been their only source, with pure elements left over, the same cells would give 1.69 J/m², or less if those elements reacted in turn"]}, "run_times": ["structure search with the learned potential PET-MAD, 4 runs (170 to 229 atoms): 796 to 1,484 s each on 16 vCPUs (AMD EPYC, Intel Xeon).", "r²SCAN relaxation in our DFT code, 3 runs (170 to 229 atoms): 178 to 366 s each on 16 vCPUs (AMD EPYC).", "r²SCAN single point in our DFT code (229 atoms): 361 s on 60 vCPUs (AMD EPYC).", "r²SCAN single point in our DFT code, 2 runs (170 to 216 atoms): 155 to 304 s each on 16 vCPUs (AMD EPYC, Intel Xeon)."]}